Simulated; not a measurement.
{"material": "amorphous Si₇₇C₁₅N₈ at 2.484 g/cm³", "family": "covalent amorphous films", "design": {"base": "Si", "second": "N", "second_percent": 8, "third": "C", "third_percent": 15, "fourth": null, "fourth_percent": 0, "packing": 101}, "nominal_atomic_percent": {"C": 15.0, "N": 8.0, "Si": 77.0}, "method": "One cell of this glass, which learned potentials quenched from the melt and DFT then relaxed. One cell's values scatter about the glass's. Springs hindered gas molecules from forming while it was hot, and where there is Si they also hinder any O from bonding to C or H. The density is an input. So fast a quench leaves far more dangling bonds than a real film has, and the composition may really crystallise or unmix. VASP then calculated the cells in r²SCAN+rVV10 at one k-point, without spin. A cell counts as relaxed if no force is over 0.15 eV/Å. A learned potential proposes how the ions follow a strain or a field, and directions in which it slides are pinned. That can leave one cell's modulus a fifth too high. The moduli are Voigt's averages, an upper bound. Neighbours are counted within 0.4 Å of the sum of their covalent radii but not across four-membered rings, and their means are over the atoms other than hydrogen. The mean bond length averages each kind of bond's median, and leaves out bonds to hydrogen. The formation energy is from the elements' crystals and molecules, whose runs had their own cutoff and k-meshes, with no correction. The electrons' responses are plain r²SCAN's. The spectrum is of independent electrons on a finer mesh, with the empty bands raised by HSE06's shift. The index is at 633 nm, from ε∞ in a finite field, with that spectrum's dispersion. A defect's absorption can pull a cell's index below √ε∞.", "check_against_measurements": {"summary": "Against measurements on deposited films, at their measured densities, this method's mean error, and its root-mean-square error in a change, were: Young's modulus 15% high and 31% (9 cases, and 4 with no value); index 31% high and 76% (10 cases, and 7 with no value); dielectric constant κ 4% low and 23% (13 cases, and 1 with no value). Over amorphous materials of all sorts, they were 1% high and 2% for 50 bond lengths, and 1% high and 13% for 53 coordination numbers. The index did no better than predicting no change. No formation energy or thermal conductivity was compared.", "properties": {"Young's modulus": {"bar": "missed, with an error in a change of 31%, against a bar of 22% and 143% for predicting no change", "least_change_taken_as_resolved": "37%"}, "dielectric constant κ": {"bar": "missed, with an error in a change of 23%, against a bar of 15% and 40% for predicting no change", "least_change_taken_as_resolved": "27%"}, "mean bond length": {"bar": "missed, with an error in a change of 2.7% among films, against a bar of 2% and 22% for predicting no change", "least_change_taken_as_resolved": "4%"}, "mean coordination number": {"bar": "missed, with an error in a change of 13% (15% among films), against a bar of 10% and 69% for predicting no change", "least_change_taken_as_resolved": "17%"}}, "failed": {"refractive index": "an error in a change of 76%, against a bar of 3.5% and 18% for predicting no change"}}, "atoms_in_the_cell": {"C": 15, "N": 8, "Si": 77}, "density_g_per_cm3": 2.484, "youngs_modulus_gpa": 155.705, "mean_coordination": 3.92, "mean_bond_length_angstrom": 2.16, "formation_energy_ev_per_atom": 0.083, "pressure_gpa": -2.5, "bulk_modulus_gpa": 90.619, "shear_modulus_gpa": 64.149, "failures": [], "structure_from_the_learned_potential": {"cubic_cell_side_angstrom": 11.795, "positions_angstrom": {"C": [[7.01, 2.993, 11.471], [11.069, 7.348, 11.494], [4.425, 2.603, 0.398], [5.434, 0.748, 9.754], [3.835, 3.222, 9.068], [6.316, 8.926, 1.578], [9.207, 4.939, 11.476], [6.828, 6.969, 11.113], [1.949, 4.404, 10.609], [1.339, 8.806, 0.424], [1.808, 4.97, 7.56], [11.398, 9.167, 9.096], [7.011, 4.89, 2.058], [8.757, 9.378, 11.146], [9.099, 7.033, 9.174]], "N": [[5.905, 9.733, 10.52], [8.833, 7.36, 1.463], [7.136, 4.845, 9.164], [1.779, 7.22, 9.734], [4.861, 1.077, 7.001], [11.315, 5.559, 9.237], [4.813, 5.033, 11.635], [6.281, 7.249, 7.925]], "Si": [[0.596, 8.274, 10.509], [4.15, 9.651, 10.593], [11.747, 10.008, 0.989], [1.968, 2.781, 9.552], [11.572, 11.03, 8.665], [10.403, 3.033, 7.123], [4.978, 6.71, 11.45], [1.0, 4.708, 0.441], [10.197, 6.139, 10.452], [5.797, 3.955, 0.769], [0.272, 3.047, 3.862], [11.758, 7.198, 3.479], [4.723, 11.23, 4.097], [0.819, 10.23, 5.059], [2.018, 0.967, 10.974], [10.564, 3.69, 0.306], [5.263, 1.457, 5.318], [10.187, 2.765, 2.459], [0.913, 3.257, 7.511], [1.902, 3.577, 2.296], [6.955, 0.149, 0.994], [3.525, 7.557, 9.709], [6.982, 3.564, 7.964], [11.599, 8.233, 7.418], [6.742, 8.536, 6.741], [11.312, 5.144, 4.608], [1.624, 2.059, 5.668], [9.664, 11.432, 7.164], [7.497, 2.211, 4.815], [11.719, 11.762, 10.968], [8.46, 11.245, 11.184], [3.754, 7.768, 5.729], [7.729, 7.585, 4.673], [9.897, 8.506, 0.552], [4.469, 6.682, 3.732], [1.27, 5.604, 9.275], [2.98, 11.461, 2.392], [9.026, 2.387, 8.876], [7.821, 8.365, 2.476], [2.967, 4.885, 3.996], [7.971, 10.11, 7.97], [3.773, 3.919, 10.854], [9.632, 1.339, 5.555], [3.78, 11.507, 7.343], [3.732, 3.239, 5.455], [6.597, 5.694, 3.828], [3.008, 1.75, 1.225], [8.091, 3.941, 10.323], [5.181, 2.054, 8.435], [8.157, 2.051, 0.832], [6.658, 11.101, 9.671], [3.057, 9.492, 0.915], [3.717, 11.69, 9.684], [9.592, 4.989, 6.164], [7.281, 6.571, 9.25], [6.967, 8.799, 11.529], [1.492, 11.691, 6.753], [9.852, 8.462, 4.221], [6.497, 10.528, 2.689], [10.347, 6.341, 7.924], [0.639, 11.21, 2.94], [3.652, 4.445, 7.608], [8.001, 6.01, 0.691], [10.339, 0.565, 3.35], [4.674, 7.959, 1.677], [7.961, 3.331, 2.758], [10.571, 9.678, 5.981], [7.357, 4.337, 5.742], [4.573, 6.716, 7.733], [5.752, 1.58, 11.384], [1.412, 7.978, 5.523], [9.896, 1.451, 10.932], [4.789, 9.796, 6.023], [1.447, 5.617, 5.808], [9.412, 8.879, 9.404], [0.575, 7.068, 1.053], [8.884, 10.383, 3.115]]}}, "structure_relaxed_by_dft": {"cubic_cell_side_angstrom": 11.795, "positions_angstrom": {"C": [[7.022, 2.965, 11.5], [11.07, 7.367, 11.479], [4.415, 2.592, 0.381], [5.421, 0.733, 9.753], [3.817, 3.207, 9.066], [6.312, 8.928, 1.565], [9.213, 4.95, 11.495], [6.837, 6.966, 11.117], [1.95, 4.417, 10.615], [1.337, 8.828, 0.418], [1.8, 4.967, 7.555], [11.41, 9.186, 9.088], [7.015, 4.874, 2.092], [8.765, 9.398, 11.14], [9.101, 7.043, 9.16]], "N": [[5.9, 9.726, 10.504], [8.834, 7.364, 1.474], [7.14, 4.842, 9.182], [1.778, 7.215, 9.738], [4.843, 1.056, 6.999], [11.308, 5.555, 9.236], [4.816, 5.023, 11.639], [6.279, 7.24, 7.916]], "Si": [[0.595, 8.292, 10.495], [4.148, 9.646, 10.594], [11.735, 10.028, 0.981], [1.947, 2.784, 9.56], [11.572, 11.055, 8.636], [10.376, 3.039, 7.105], [4.986, 6.7, 11.446], [1.023, 4.76, 0.462], [10.191, 6.151, 10.451], [5.795, 3.934, 0.775], [0.336, 3.071, 3.903], [11.773, 7.19, 3.441], [4.743, 11.205, 4.098], [0.816, 10.24, 5.031], [1.989, 0.963, 10.977], [10.604, 3.746, 0.354], [5.258, 1.434, 5.312], [10.245, 2.847, 2.52], [0.874, 3.262, 7.53], [1.937, 3.582, 2.29], [6.933, 0.142, 0.997], [3.519, 7.551, 9.711], [6.956, 3.548, 8.002], [11.647, 8.217, 7.414], [6.754, 8.522, 6.721], [11.305, 5.16, 4.602], [1.621, 2.059, 5.704], [9.652, 11.411, 7.142], [7.493, 2.196, 4.834], [11.683, 11.761, 10.958], [8.431, 11.268, 11.157], [3.751, 7.753, 5.713], [7.72, 7.576, 4.65], [9.884, 8.523, 0.564], [4.464, 6.672, 3.728], [1.262, 5.6, 9.271], [2.994, 11.456, 2.39], [9.04, 2.411, 8.9], [7.804, 8.358, 2.468], [2.969, 4.87, 3.986], [7.96, 10.109, 7.959], [3.773, 3.918, 10.843], [9.622, 1.317, 5.53], [3.756, 11.482, 7.342], [3.719, 3.215, 5.449], [6.571, 5.684, 3.855], [3.003, 1.741, 1.225], [8.085, 3.942, 10.365], [5.167, 2.039, 8.432], [8.172, 2.031, 0.895], [6.653, 11.092, 9.649], [3.058, 9.491, 0.918], [3.683, 11.681, 9.691], [9.573, 5.017, 6.158], [7.287, 6.568, 9.256], [6.97, 8.803, 11.518], [1.478, 11.68, 6.742], [9.869, 8.449, 4.231], [6.537, 10.522, 2.707], [10.356, 6.355, 7.918], [0.634, 11.236, 2.909], [3.651, 4.437, 7.596], [8.004, 6.017, 0.702], [10.334, 0.591, 3.285], [4.67, 7.949, 1.678], [8.019, 3.346, 2.801], [10.591, 9.65, 5.988], [7.352, 4.325, 5.778], [4.566, 6.701, 7.733], [5.747, 1.561, 11.389], [1.418, 7.997, 5.466], [9.909, 1.5, 10.969], [4.79, 9.781, 6.023], [1.429, 5.629, 5.813], [9.415, 8.887, 9.403], [0.573, 7.092, 1.047], [8.954, 10.359, 3.06]]}}, "run_times": ["melt and quenches on learned NEPs in LAMMPS, and an anneal on PET-MAD-S 1.6, 6 runs (100 atoms): 4,718 to 4,993 s each on 4 vCPUs (AMD EPYC).", "r²SCAN+rVV10 relaxation in VASP, 6 runs (100 atoms): 425 to 2,288 s each on 16 vCPUs (AMD EPYC, Intel Xeon).", "r²SCAN response to a field in VASP, 4 runs (100 atoms): 1,992 to 3,637 s each on 16 vCPUs (AMD EPYC).", "r²SCAN+rVV10 force constants in VASP, 4 runs (100 atoms): 725 to 1,341 s each on 16 vCPUs (AMD EPYC).", "r²SCAN+rVV10 elastic constants in VASP, 6 runs (100 atoms): 884 to 1,298 s each on 16 vCPUs (AMD EPYC, Intel Xeon).", "HSE06 levels in VASP, 4 runs (100 atoms): 106 to 172 s each on 16 vCPUs (AMD EPYC, Intel Xeon).", "r²SCAN optical spectrum in VASP, 4 runs (100 atoms): 484 to 818 s each on 16 vCPUs (AMD EPYC, Intel Xeon)."]}